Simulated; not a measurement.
{"formula": "Rb3HoY2Te6", "space_group": "C2/m", "property": "relaxed structure and formation energy", "method": {"name": "r²SCAN+rVV10", "program": "our DFT code"}, "notes": ["A learned potential took the relaxation's first steps, and DFT finished it. No distortion of lower symmetry was looked for, except any that an order of spins or orbitals brings, so the crystal may be unstable against one.", "The values with spin–orbit coupling rest on a further run, with no atom moved. All the others leave it out. In our tests on six compounds, our DFT code and VASP differed by 0.01 eV per atom on average in the coupling's effect on the formation energy.", "The hull is built from a list of measured and predicted phases of these elements, in the same method. Most of those were relaxed by a learned potential and then loosely by DFT, which in a few left the potential's cell as it was.", "A label such as Rb1 counts that element's sites, in the structure's order.", "The formation energy is relative to bcc Rb, hcp Ho (taken without spin, though weak 5d moments would lower that metal by about 20 meV per atom in r²SCAN with 4f frozen), hcp Y (ferromagnetic in r²SCAN+rVV10, unlike the real metal; the moments lower that metal by about 40 meV per Y atom) and trigonal Te.", "Our list of phases has no other structure of this formula, so none was compared.", "Ho is calculated as trivalent, with its 4f electrons held in the core, so their moment and levels are left out. Its PAW file is pslibrary's, regenerated with an added f projector that was set by agreement with VASP.", "Holding 4f in the core leaves false steps in formation energy from one lanthanide to the next. The energy above the hull mostly cancels these steps. A frozen 4f shell overstates the lanthanides' contraction. In our r²SCAN tests against measured cells, insulators' volumes were typically 2% too large with Pr or Nd and 1 to 2% too small with Dy to Tm, against 0.5% too large with Y, La or Lu.", "The gap in r²SCAN+rVV10 is typically 20 to 30% too narrow, by our tests.", "With spin–orbit coupling a gap in r²SCAN+rVV10 is usually too narrow, so it needn't be nearer the real one than the gap without.", "Its values with spin–orbit coupling are our DFT code's without it, plus the changes that VASP finds in r²SCAN, since our DFT code can't add it with our PAW files that hold 4f electrons in the core."], "structure": {"cell": {"a": 7.758, "b": 13.437, "c": 8.82, "beta": 107.05}, "sites": [["Rb", "2a", 0, 0, 0], ["Rb", "4g", 0, 0.3328, 0], ["Ho", "2d", 0, 0.5, 0.5], ["Y", "4h", 0, 0.1666, 0.5], ["Te", "4i", 0.2356, 0, 0.7018], ["Te", "8j", 0.233, 0.3342, 0.7015]], "relaxed_in": "r²SCAN+rVV10", "before_relaxation": {"source": "a calculated one from the Alexandria database", "space_group": "C2/m", "cell": {"a": 7.833, "b": 13.568, "c": 8.938, "beta": 106.99}, "sites": [["Rb", "2a", 0, 0, 0], ["Rb", "4g", 0, 0.3328, 0], ["Ho", "2d", 0, 0.5, 0.5], ["Y", "4h", 0, 0.1666, 0.5], ["Te", "4i", 0.2345, 0, 0.6994], ["Te", "8j", 0.2324, 0.334, 0.6991]]}}, "values": {"formation_energy_eV_per_atom": -1.654, "energy_above_hull_meV_per_atom": 0, "band_gap_eV": 1.61, "gap_is_direct": false, "least_direct_gap_eV": 2.23, "density_g_per_cm3": 5.16, "volume_Å3_per_atom": 36.63, "magnetic_order_without_4f_moments": "none", "formation_energy_with_spin_orbit_eV_per_atom": -1.641, "band_gap_with_spin_orbit_eV": 1.32, "least_direct_gap_with_spin_orbit_eV": 2.11, "dimensions_of_bonding": 3, "is_polar": false, "nearest_neighbours_Å": {"Ho–Te": 3.08, "Y–Te": 3.1, "Rb–Te": 3.6}, "neighbours": {"Rb1": "6 Te (4 at 3.60 and 2 at 3.62 Å) [RbTe₆ octahedron, angles 76 to 104°]", "Rb2": "6 Te (2 at 3.60 and 4 at 3.61 Å) [RbTe₆ octahedron, angles 76 to 103°]", "Ho": "6 Te at 3.08 Å [HoTe₆ octahedron]", "Y": "6 Te at 3.10 Å [YTe₆ octahedron]", "Te1": "1 Ho at 3.08 Å, 2 Y at 3.10 Å and 3 Rb (2 at 3.61 and 1 at 3.62 Å)", "Te2": "1 Ho at 3.08 Å, 2 Y at 3.10 Å and 3 Rb (2 at 3.60 and 1 at 3.61 Å)"}, "lowest_mixture_of_other_formulas": [{"formula": "RbYTe2", "space_group": "R-3m", "share_of_atoms": 0.667, "formation_energy_eV_per_atom": -1.66, "structure_is_by_analogy": true}, {"formula": "RbHoTe2", "space_group": "R-3m", "share_of_atoms": 0.333, "formation_energy_eV_per_atom": -1.641, "structure_is_by_analogy": true}], "energy_above_that_mixture_meV_per_atom": 0}, "notes_on_the_results": {"notes": ["Through its 6 Te, Ho shares edges with 6 Y. Through its 6 Te, Y shares edges with 3 Ho and 3 Y. That count leaves out Rb.", "No moments survive from a start with parallel spins.", "The band gap is indirect, from Γ to the zone-boundary point k = (0, 1, 0). The least direct gap lies at a point near k = (0, 0.83, 0). Here k is in the reciprocal axes of the conventional cell.", "In VASP's r²SCAN, the gap with spin–orbit coupling is 1.36 eV, against 1.65 eV without it. Its band edges weren't searched for again with spin–orbit coupling, so its gap with that may be too wide."], "on_the_method": {"known_error": "On compounds with a large volume per atom in our tests, it missed measured formation enthalpies by 0.06 eV per atom and volumes by 1.7% on average. Its competing phases and elements may have used any of our builds. Put on one zero, their energies agreed within 0.13 meV per atom in nine of ten, but about one magnetic run in fifty ended in another state."}}, "run_times": {"relaxation_and_ground_state": ["The learned potential PET-OMat, first guess at the structure, which DFT may not use (12 atoms): 9 s on 4 vCPUs (AMD EPYC).", "Our DFT code, r²SCAN+rVV10 single point (12 atoms, 3×3×3 k-mesh, spin-polarised): 37 s on 4 vCPUs (Intel Xeon).", "Our DFT code, r²SCAN+rVV10 relaxation, 2 runs (12 atoms): 13 s (3×3×3 k-mesh, 6 steps) and 16 s (100 k-points, 2 steps) on 16 vCPUs (Intel Xeon).", "Our DFT code, r²SCAN+rVV10 single point with band energies, 3 runs (12 atoms, 3×3×3 k-mesh): from 8 s (bands at 24 k-points) to 17 s (bands at 66 k-points) on 16 vCPUs (Intel Xeon), summing to 39 s."]}}